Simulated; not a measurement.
{"formula": "Li3Er2YSe6", "space_group": "C2/m", "property": "orbital make-up of the electronic states", "method": {"name": "r²SCAN, with Löwdin's projections of the states", "program": "our DFT code", "known_error": "In our tests on 61 crystals, our DFT code and VASP agreed within 0.05 eV on a centre and 1 point on a share nine times in ten, but another choice of orbitals often changes a share by 10 to 60% of itself, and typically moves a centre by 0.1 eV, or by 0.3 for an early metal's d and 0.7 for a metal's p."}, "notes": ["Our DFT code projects the states on free atoms' orbitals, made orthogonal by Löwdin's method, and our own script averages over energy, so counts and shares are approximate.", "A shell's centre is the mean energy of the middle 80% of its filled states, over all its element's atoms, and its marks are the means around their 10% and 90% points. Its count includes its share of the bonds, so a formally empty shell has one too.", "Energies are from the valence-band top, and states are counted down to −17 eV. A shell may have gaps between its marks, so its centre is a mean and needn't be a level. Weight in a distant band can pull a mark far out, and the centre too.", "The shares of the highest filled and the lowest empty state are means over any states that are degenerate with them. Those within 0.3 eV can differ, since a flatter band nearby can outweigh that state.", "The rest of the states lies in shells that aren't named, such as most elements' outer s, or in no orbital, as between the atoms. Most metals' empty p shells aren't projected on, so their neighbours' counts and shares take in part of that weight.", "The d shells of Er and Y are wide enough to take in part of the neighbours' states, so their weight in the filled states can be too high.", "These states are calculated without spin–orbit coupling, which would split Se 4p.", "The remaining notes are on the crystal's structure and ground state.", "Er is calculated as trivalent, with its 4f electrons held in the core, so their moment and levels are left out. Its PAW file is pslibrary's, regenerated with an added f projector that was set by agreement with VASP.", "The gap in r²SCAN is usually too narrow, but the 4f levels that are left out, above all Pr's and Tb's, can really lie inside a wide gap, and make the real one narrower still."], "values": {"filled_shells": {"Er 5d": {"electrons_per_atom": 1.8, "centre_eV": null, "lower_mark_eV": null, "upper_mark_eV": -1.2}, "Y 4d": {"electrons_per_atom": 1.8, "centre_eV": null, "lower_mark_eV": null, "upper_mark_eV": -1.2}, "Se 4p": {"electrons_per_atom": 4.9, "centre_eV": -1.9, "lower_mark_eV": -3.3, "upper_mark_eV": -0.7}}, "shares_within_0.3_eV_of_the_valence_band_top_percent": {"Se 4p": 96, "Er 5d": 1, "Y 4d": 1, "the rest": 2}, "shares_within_0.3_eV_of_the_conduction_band_bottom_percent": {"Er 5d": 51, "Y 4d": 31, "Se 4p": 9, "the rest": 9}, "shares_of_the_highest_filled_state_percent": {"Se 4p": 98, "the rest": 2}, "shares_of_the_lowest_empty_state_percent": {"Er 5d": 53, "Y 4d": 31, "Se 4p": 8, "the rest": 8}}, "structure": {"cell": {"a": 6.987, "b": 12.101, "c": 6.886, "beta": 109.77}, "sites": [["Li", "2a", 0, 0, 0], ["Li", "4g", 0, 0.333, 0], ["Er", "4h", 0, 0.1666, 0.5], ["Y", "2d", 0, 0.5, 0.5], ["Se", "4i", 0.2474, 0, 0.7504], ["Se", "8j", 0.2486, 0.168, 0.25]], "relaxed_in": "r²SCAN", "starting_structure": "a calculated one from the Alexandria database"}, "ground_state": {"method": "r²SCAN", "program": "our DFT code", "energy_above_hull_meV_per_atom": 0, "magnetic_order_without_4f_moments": "none"}, "notes_on_the_results": {"notes": ["Part of Er 5d lies far down, among the s bands, which pull its lower mark down to −11.4 eV, and can pull its centre too, which comes out at −3.11 eV, so neither is given as a value.", "Part of Y 4d lies far down, among the s bands, which pull its lower mark down to −10.8 eV, and can pull its centre too, which comes out at −2.95 eV, so neither is given as a value."]}, "run_times": {"this_property": ["Our DFT code, r²SCAN single point with density of states (12 atoms, 100 k-points, 900-point k-mesh for the density of states): 19 s on 16 vCPUs (AMD EPYC)."]}}